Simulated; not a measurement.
{"formula": "KAgO", "space_group": "I4/mmm", "property": "Bader charges", "method": {"name": "r²SCAN, with Bader's analysis of the density", "program": "our DFT code", "known_error": "In our tests on over 100 crystals, our DFT code's and VASP's mean charges of an element differed by 0.01 e in the median, and by about 0.3 e at most, in perchlorates, where our DFT code's match a calculation with all the electrons."}, "notes": ["A Bader charge is not an oxidation state: in a salt it's usually smaller, and in an alloy it also counts how the atoms share the space.", "Our own script averages the atoms' charges, and gives any maximum of the density on a bond between two like atoms of a non-metal or metalloid to those atoms.", "The remaining notes are on the crystal's structure and ground state.", "r²SCAN puts Cu's and Ag's filled d levels too high, so such a compound's gap is typically 0.8 to 1.5 eV too narrow, and can close."], "structure": {"cell": {"a": 9.837, "c": 5.447}, "sites": [["K", "8i", 0.3213, 0, 0], ["Ag", "8h", 0.3513, 0.3513, 0], ["O", "8j", 0.2049, 0.5, 0]], "relaxed_in": "r²SCAN", "starting_structure": "a measured one from the Crystallography Open Database"}, "values": {"mean_charges_e": {"K": 0.82, "Ag": 0.33, "O": -1.15}, "mean_basin_volumes_Å3": {"K": 20.5, "Ag": 28.6, "O": 15.1}}, "ground_state": {"method": "r²SCAN", "program": "our DFT code", "energy_above_hull_meV_per_atom": 0, "magnetic_order": "none"}, "notes_on_the_results": {"notes": ["The basins leave out 3% of the cell, where the density is under 0.001 electrons per bohr³."]}, "run_times": {"this_property": ["Our DFT code, r²SCAN single point with Bader charges (12 atoms, 160 k-points): 19 s on 4 vCPUs (AMD EPYC)."]}}